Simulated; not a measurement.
{"formula": "OsAl2", "space_group": "I4/mmm", "property": "relaxed structure and ground state", "method": {"name": "PBE", "program": "VASP 6.6.1", "in_general": "The crystal is relaxed with density functional theory in VASP, a plane-wave PAW code, using PBE, a GGA functional, with spin. DFT starts from a learned potential's guess (PET-MAD or PET-OMat) where that lies near the starting structure, and from the starting structure too where the guess goes far. A few collinear magnetic orders are tried wherever a moment survives, and the relaxation keeps the starting symmetry unless such an order lowers it. All this is at 0 K, for perfectly ordered crystals, without zero-point energy, spin–orbit coupling, a Hubbard U or long-range dispersion forces. VASP gives the energies, forces and stresses, and our own optimiser moves the atoms and the cell, with the stress corrected for the finite cutoff."}, "structure": {"cell": {"a": 3.183, "c": 8.338}, "sites": [["Os", "2a", 0, 0, 0], ["Al", "4e", 0, 0, 0.3383]], "relaxed_in": "PBE", "starting_structure": "a calculated one from the Materials Project", "before_relaxation": {"space_group": "I4/mmm", "cell": {"a": 3.155, "c": 8.303}, "sites": [["Os", "2a", 0, 0, 0], ["Al", "4e", 0, 0, 0.3387]]}}, "values": {"volume_Å3_per_atom": 14.08, "density_g_per_cm3": 9.6, "formation_energy_eV_per_atom": -0.547, "band_gap_eV": 0.29, "least_direct_gap_eV": 1.21, "magnetic_order": "none"}, "notes_on_the_results": {"notes": ["Relaxed OsAl₂: space group I4/mmm, 3 atoms in the primitive cell, 14.08 Å³ per atom, 9.60 g/cm³", "Neighbours: Os has 10 Al (8 at 2.62 and 2 at 2.82 Å). Al has 5 Os (4 at 2.62 and 1 at 2.82 Å) and 5 Al (4 at 2.69 and 1 at 2.70 Å). The shortest Os–Os distance is 3.18 Å.", "Formation energy: −0.547 eV per atom, from hcp Os (space group P6_3/mmc) and fcc Al (space group Fm-3m).", "Magnetism: no moments survive from a start with parallel spins.", "Band gap (PBE): 0.29 eV, indirect, from a point near k = (0.22, 0.22, 0) to a point near k = (0.32, 0.31, 1). The least direct gap is 1.21 eV, at a point near k = (0.5, 0.36, 0.49). Here k is in the reciprocal axes of the conventional cell."]}, "run_times": {"this_calculation": ["VASP, PBE single point, 2 runs (3 atoms): 7 s (512 k-points) and 11 s (128 k-points, spin-polarised, light settings) on 16 vCPUs.", "The learned potential PET-OMat, finite-difference Hessian to precondition DFT's relaxation, 2 runs (3 atoms): 9 s each on 4 vCPUs (AMD EPYC).", "VASP, PBE relaxation, 2 runs (3 atoms, 2 steps): 10 s (200 k-points) and 14 s (512 k-points) on 16 vCPUs.", "VASP, PBE single point with band energies (3 atoms, 512 k-points, bands at 384 k-points): 20 s on 16 vCPUs (AMD EPYC).", "Together these used 18 vCPU-minutes."]}}